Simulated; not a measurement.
{"material": "amorphous SiO₂/largely crystalline HfO₂ with an oxide layer of 75% In and 25% Sr", "family": "dipole layers between amorphous silica and largely crystalline hafnia", "design": {"dopant": "In", "codopant": "Sr", "share": 25}, "added_cations_1e14_per_cm2": {"In": 5.44, "Sr": 1.81}, "method": "Learned potentials made this structure. NEP89 quenched the two films, and PET-MAD relaxed them, and then, with every mass set to 25 u, melted the middle of the stack at 5000 K, held it at 3200 K for 4.5 ps, cooled it to 1400 K in 9 ps and then to 100 K, and relaxed it. r²SCAN at 500 eV (PAW, Γ point, dipole correction) then relaxed it for up to 12 steps, towards 0.12 eV/Å. Atoms tagged 0 stayed where the potentials put them, and those tagged 2 moved as one body. The undoped stacks' and crystalline oxides' values were calculated beforehand in the DFT code, with the same PAW files. A threshold shift is the vacuum step of a blank, which is the same stack with a layer of HfO₂, less this stack's.", "check_against_measurements": "This method missed its check: for six elements, differences between mean shifts were 0.32 V off, where 0.25 was allowed and predicting no change gives 0.44. That supports a large change's direction, and not its size. The other quantities are unchecked. No measured shift was compared for In. Measured with Sr alone, in other stacks: the most negative of five caps of unknown dose (Kirsch et al., Applied Physics Letters, 2008), whose shifts were 0.25 to 0.6 V in size (Sivasubramani et al., VLSI Symposium 2007).", "limits": "There is no silicon channel, gate metal or fixed charge, and the layer was put at the interface by hand. The potentials have no explicit long-range electrostatics. PET-MAD's energies favour large dipoles more than r²SCAN's do, so it probably exaggerates differences between layers. The slab's free faces can set its gap. The melt's height is fixed by an assumed volume for each oxide, which the added thickness mostly repeats.", "note": "This is one small glass. Its step scatters from glass to glass by 0.6 to 1.2 V, depending on the layer, so only the mean of many is a prediction. A state's shares are as the DFT code divides it among the atoms, and another division would give other shares.", "zero_of_the_shifts": "The blank only adds HfO₂ to HfO₂, which should shift nothing, yet its vacuum step lies 0.26 ± 0.05 V from that of the stack with no layer, for an unknown cause. So the zero of these shifts is unsure by about that much, and those from the blank were mostly more negative than the measured ones.", "threshold_shift_of_all_cells_V": {"mean": -0.549, "standard_error": 0.076, "cells": 127, "mean_from_the_stack_with_no_layer": -0.278}, "r2SCAN": {"vacuum_step_hafnia_less_silica_eV": 0.627, "slab_gap_eV": 2.65, "highest_filled_state_shares": {"O": 0.96, "Si": 0.0, "Hf": 0.04, "Sr": 0.0, "In": 0.0}, "lowest_empty_state_shares": {"O": 0.55, "Si": 0.05, "Hf": 0.02, "Sr": 0.01, "In": 0.37}, "threshold_shift_V": -2.127, "largest_force_left_eV_per_angstrom": 0.108, "dopants": {"In": {"effective_coordination_number": 4.36, "oxygen_bond_angstrom": 2.111, "share_of_its_oxygens_on_Si": 0.56, "share_of_its_oxygens_on_Hf": 0.6}, "Sr": {"effective_coordination_number": 5.78, "oxygen_bond_angstrom": 2.543, "share_of_its_oxygens_on_Si": 0.5, "share_of_its_oxygens_on_Hf": 0.5}}, "Si_O_Si_bridges": 39, "oxygens_on_one_Si": 18, "O_O_bonds": 0}, "structure_from_the_learned_potentials": {"cell_angstrom": [10.5, 10.5, 29.0], "elements": "O Si O O O O Si O O O Si O O O Si O O Si O Si O Si O O O Si O Si Si O Si Si O O O O Si O O O O O Si O O O O O Si Si Si Si O O O O O O O O Si O O Si Si Si O O Si O Si O O Hf O Hf Hf Hf Hf O Hf O Hf Hf O O Hf O Hf O Hf O Hf O O Hf O O O Hf O Hf O O O O O O O O O O Hf O O O O O O O O O O O Hf Hf Hf O Hf O O Hf O O O O Hf O Hf O Hf O O O Sr O O O O O O In O In Sr O O O In In O In In", "tags": "0101000010011010010001010111010000100011110111101101010110111110100100111122112212211212121122221111122122211221212221111222122111121211122221211111111111111111111", "positions_angstrom": [[2.121, 7.28, 5.232], [5.56, 8.661, 9.807], [10.264, 1.556, 7.968], [5.054, 3.661, 15.373], [2.691, 8.242, 7.722], [8.355, 8.876, 6.787], [4.831, 10.38, 6.116], [0.05, 10.174, 6.007], [9.891, 1.271, 11.784], [6.27, 8.581, 8.355], [0.687, 0.964, 6.744], [2.173, 8.705, 12.163], [1.261, 2.317, 9.984], [10.127, 7.461, 5.604], [1.639, 8.31, 16.0], [0.096, 8.623, 8.019], [5.405, 4.219, 6.382], [6.262, 5.83, 9.916], [1.073, 3.748, 7.572], [0.381, 2.865, 8.727], [3.674, 9.359, 5.538], [8.704, 4.407, 10.311], [3.021, 3.514, 5.709], [5.366, 2.302, 10.869], [0.8, 4.905, 5.249], [3.654, 3.241, 14.579], [9.068, 7.111, 14.229], [6.475, 3.268, 11.593], [0.868, 6.426, 5.816], [5.796, 4.792, 11.145], [1.425, 3.586, 5.997], [3.498, 0.993, 8.339], [4.831, 1.484, 5.642], [4.603, 10.494, 7.709], [5.954, 10.145, 10.354], [6.742, 6.724, 6.625], [9.913, 8.779, 6.557], [4.023, 2.496, 7.941], [3.578, 0.836, 9.942], [7.762, 3.134, 10.636], [4.778, 0.418, 12.502], [7.784, 5.501, 9.528], [6.857, 8.356, 6.869], [1.605, 7.359, 9.89], [3.477, 6.362, 11.426], [9.836, 3.918, 9.311], [6.14, 7.312, 10.544], [1.055, 6.288, 7.435], [2.785, 7.782, 10.977], [0.003, 4.839, 12.703], [1.317, 7.613, 8.325], [9.244, 10.461, 12.577], [0.813, 2.128, 5.594], [9.397, 9.086, 11.761], [2.126, 0.716, 7.486], [4.05, 6.287, 16.29], [0.852, 3.555, 12.092], [6.137, 9.443, 5.873], [7.633, 0.301, 12.803], [0.926, 6.136, 12.531], [4.904, 0.749, 10.904], [9.229, 5.042, 11.673], [6.727, 3.147, 13.127], [5.452, 5.758, 6.996], [6.16, 0.014, 13.468], [3.242, 7.932, 6.204], [4.287, 6.706, 6.389], [3.964, 8.564, 10.113], [4.372, 2.923, 6.398], [5.309, 5.519, 8.602], [0.818, 1.99, 11.618], [5.831, 8.958, 13.596], [3.861, 3.822, 13.035], [0.299, 3.32, 18.349], [2.526, 3.415, 21.746], [4.276, 4.829, 22.232], [5.853, 5.366, 16.241], [9.429, 0.658, 19.643], [4.276, 10.076, 22.246], [6.03, 5.941, 21.952], [5.9, 6.238, 19.729], [9.525, 3.411, 21.75], [0.776, 4.826, 22.232], [2.17, 5.516, 16.598], [2.32, 7.664, 17.348], [2.526, 0.689, 21.95], [9.214, 6.294, 19.554], [4.275, 8.702, 23.718], [9.465, 5.721, 15.676], [7.772, 3.454, 23.705], [4.386, 8.21, 17.28], [4.626, 7.553, 19.04], [9.527, 2.16, 23.334], [2.525, 8.663, 21.762], [4.272, 3.457, 23.703], [0.777, 10.075, 22.246], [6.383, 7.39, 16.582], [6.017, 5.05, 18.168], [1.513, 2.146, 19.475], [7.168, 2.661, 15.132], [10.016, 4.526, 14.176], [7.778, 4.827, 22.236], [0.775, 6.261, 23.763], [5.904, 9.655, 17.603], [4.276, 1.018, 23.762], [6.023, 3.417, 21.748], [6.023, 8.664, 21.762], [0.214, 4.976, 19.744], [7.731, 0.005, 20.195], [0.776, 1.017, 23.764], [0.779, 3.455, 23.703], [9.116, 6.797, 17.606], [2.526, 7.408, 23.342], [3.432, 10.134, 17.396], [7.781, 6.261, 23.766], [9.526, 0.684, 21.955], [6.028, 0.689, 21.952], [9.024, 10.175, 17.941], [0.35, 1.514, 17.238], [0.729, 9.525, 16.48], [0.644, 10.122, 19.983], [9.527, 5.939, 21.948], [9.524, 8.66, 21.761], [4.276, 6.262, 23.762], [7.637, 8.713, 17.749], [7.774, 10.074, 22.248], [6.026, 2.165, 23.333], [9.117, 2.54, 19.072], [3.192, 3.239, 19.625], [7.747, 4.624, 15.796], [2.427, 4.249, 18.124], [2.527, 2.165, 23.332], [4.396, 4.812, 20.196], [2.525, 5.941, 21.947], [7.506, 7.568, 19.476], [7.776, 5.066, 20.112], [9.63, 0.221, 15.982], [7.776, 1.016, 23.768], [9.528, 7.407, 23.342], [0.776, 8.702, 23.718], [6.028, 7.41, 23.343], [4.409, 1.971, 18.869], [7.771, 8.701, 23.719], [6.069, 6.14, 14.226], [6.719, 2.789, 19.358], [2.512, 4.208, 15.196], [2.066, 1.249, 12.229], [6.636, 2.18, 16.999], [6.028, 0.884, 14.802], [8.174, 9.289, 15.81], [8.89, 1.825, 15.141], [2.788, 10.455, 13.624], [0.925, 6.931, 15.442], [4.987, 0.989, 16.999], [3.134, 3.921, 10.772], [10.161, 10.158, 13.941], [0.234, 4.686, 16.854], [2.759, 8.86, 14.94], [4.644, 5.785, 12.964], [0.124, 7.956, 12.963], [3.371, 1.656, 14.821], [1.686, 0.206, 18.262], [7.222, 7.89, 14.563]]}, "structure_after_r2SCAN": {"cell_angstrom": [10.5, 10.5, 29.0], "elements": "O Si O O O O Si O O O Si O O O Si O O Si O Si O Si O O O Si O Si Si O Si Si O O O O Si O O O O O Si O O O O O Si Si Si Si O O O O O O O O Si O O Si Si Si O O Si O Si O O Hf O Hf Hf Hf Hf O Hf O Hf Hf O O Hf O Hf O Hf O Hf O O Hf O O O Hf O Hf O O O O O O O O O O Hf O O O O O O O O O O O Hf Hf Hf O Hf O O Hf O O O O Hf O Hf O Hf O O O Sr O O O O O O In O In Sr O O O In In O In In", "tags": "0101000010011010010001010111010000100011110111101101010110111110100100111122112212211212121122221111122122211221212221111222122111121211122221211111111111111111111", "positions_angstrom": [[2.121, 7.28, 5.232], [5.565, 8.687, 9.807], [10.264, 1.556, 7.968], [5.111, 3.766, 15.28], [2.691, 8.242, 7.722], [8.355, 8.876, 6.787], [4.831, 10.38, 6.116], [0.05, 10.174, 6.007], [9.912, 1.292, 11.674], [6.27, 8.581, 8.355], [0.687, 0.964, 6.744], [2.199, 8.742, 12.142], [1.296, 2.337, 9.953], [10.127, 7.461, 5.604], [1.734, 8.414, 15.876], [0.096, 8.623, 8.019], [5.405, 4.219, 6.382], [6.277, 5.863, 9.906], [1.073, 3.748, 7.572], [0.381, 2.865, 8.727], [3.674, 9.359, 5.538], [8.697, 4.434, 10.264], [3.021, 3.514, 5.709], [5.354, 2.348, 10.772], [0.8, 4.905, 5.249], [3.718, 3.319, 14.502], [9.097, 7.184, 14.122], [6.461, 3.305, 11.515], [0.868, 6.426, 5.816], [5.812, 4.832, 11.116], [1.425, 3.586, 5.997], [3.498, 0.993, 8.339], [4.831, 1.484, 5.642], [4.603, 10.494, 7.709], [5.959, 10.182, 10.317], [6.742, 6.724, 6.625], [9.913, 8.779, 6.557], [4.023, 2.496, 7.941], [3.565, 0.823, 9.933], [7.737, 3.167, 10.539], [4.812, 0.501, 12.457], [7.796, 5.55, 9.482], [6.857, 8.356, 6.869], [1.625, 7.37, 9.878], [3.519, 6.411, 11.419], [9.835, 3.927, 9.279], [6.156, 7.343, 10.534], [1.055, 6.288, 7.435], [2.8, 7.808, 10.968], [0.018, 4.882, 12.636], [1.317, 7.613, 8.325], [9.293, 10.474, 12.473], [0.813, 2.128, 5.594], [9.469, 9.093, 11.681], [2.126, 0.716, 7.486], [4.114, 6.412, 16.043], [0.851, 3.581, 12.034], [6.137, 9.443, 5.873], [7.681, 0.3, 12.709], [0.938, 6.162, 12.389], [4.914, 0.794, 10.862], [9.216, 5.043, 11.632], [6.75, 3.133, 13.034], [5.452, 5.758, 6.996], [6.209, 0.077, 13.397], [3.242, 7.932, 6.204], [4.287, 6.706, 6.389], [3.97, 8.585, 10.083], [4.372, 2.923, 6.398], [5.309, 5.519, 8.602], [0.839, 2.018, 11.58], [5.83, 9.033, 13.534], [3.936, 3.852, 12.946], [0.337, 3.423, 18.161], [2.563, 3.451, 21.582], [4.314, 4.865, 22.068], [5.918, 5.487, 16.132], [9.474, 0.767, 19.536], [4.313, 10.112, 22.081], [6.068, 5.977, 21.788], [5.944, 6.344, 19.605], [9.562, 3.447, 21.586], [0.813, 4.862, 22.068], [2.23, 5.625, 16.443], [2.375, 7.717, 17.208], [2.563, 0.725, 21.785], [9.265, 6.413, 19.47], [4.312, 8.738, 23.553], [9.476, 5.842, 15.592], [7.81, 3.49, 23.541], [4.457, 8.329, 17.111], [4.676, 7.634, 18.857], [9.564, 2.196, 23.17], [2.563, 8.699, 21.598], [4.31, 3.493, 23.539], [0.814, 10.111, 22.081], [6.46, 7.499, 16.467], [6.06, 5.156, 18.038], [1.527, 2.258, 19.304], [7.234, 2.75, 15.047], [10.06, 4.609, 14.119], [7.815, 4.863, 22.071], [0.813, 6.297, 23.599], [5.966, 9.774, 17.436], [4.314, 1.054, 23.598], [6.061, 3.453, 21.584], [6.061, 8.7, 21.598], [0.24, 5.055, 19.562], [7.786, 0.018, 20.0], [0.814, 1.053, 23.6], [0.816, 3.491, 23.539], [9.193, 6.912, 17.493], [2.564, 7.444, 23.177], [3.486, 10.215, 17.315], [7.819, 6.297, 23.602], [9.563, 0.72, 21.79], [6.066, 0.725, 21.788], [9.144, 10.304, 17.798], [0.472, 1.656, 16.99], [0.832, 9.64, 16.33], [0.682, 10.21, 19.818], [9.565, 5.975, 21.784], [9.562, 8.696, 21.597], [4.314, 6.298, 23.597], [7.711, 8.871, 17.662], [7.812, 10.11, 22.083], [6.064, 2.201, 23.169], [9.162, 2.616, 18.847], [3.221, 3.349, 19.461], [7.803, 4.704, 15.719], [2.5, 4.363, 17.942], [2.564, 2.201, 23.167], [4.435, 4.893, 20.031], [2.562, 5.977, 21.783], [7.549, 7.654, 19.33], [7.82, 5.163, 19.959], [9.717, 0.33, 15.842], [7.814, 1.052, 23.603], [9.565, 7.443, 23.177], [0.814, 8.738, 23.553], [6.065, 7.446, 23.179], [4.442, 2.1, 18.696], [7.809, 8.737, 23.555], [6.21, 6.196, 14.084], [6.764, 2.93, 19.184], [2.569, 4.319, 15.035], [2.088, 1.299, 12.211], [6.703, 2.252, 16.882], [6.089, 0.961, 14.716], [8.255, 9.39, 15.701], [8.942, 1.899, 14.965], [2.847, 10.554, 13.616], [0.997, 7.1, 15.217], [5.012, 1.096, 16.855], [3.108, 4.027, 10.751], [10.242, 10.218, 13.824], [0.312, 4.843, 16.698], [2.936, 8.957, 14.895], [4.631, 5.846, 13.012], [0.197, 7.993, 12.951], [3.445, 1.744, 14.812], [1.724, 0.33, 18.117], [7.27, 7.997, 14.467]]}, "run_times": ["melt and quench of 2 cells with the learned potential PET-MAD, 64 runs (163 atoms): 2,027 to 4,912 s each on 4 vCPUs (AMD EPYC, Intel Xeon).", "r²SCAN relaxation, 127 runs (163 atoms): 136 to 1,043 s each on 16 vCPUs (AMD EPYC, Intel Xeon).", "HSE06 single point, 4 runs (163 atoms): 420 to 833 s each on 16 vCPUs (AMD EPYC, Intel Xeon)."]}